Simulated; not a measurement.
{"formula": "HI8", "space_group": "P-1", "property": "orbital make-up of the electronic states", "method": {"name": "r²SCAN+rVV10, with Löwdin's projections of the states", "program": "our DFT code", "known_error": "In our tests on 61 crystals, our DFT code and VASP agreed within 0.05 eV on a centre and 1 point on a share nine times in ten, but another choice of orbitals often changes a share by 10 to 60% of itself, and typically moves a centre by 0.1 eV, or by 0.3 for an early metal's d and 0.7 for a metal's p."}, "notes": ["Our DFT code projects the states on free atoms' orbitals, made orthogonal by Löwdin's method, and our own script averages over energy, so counts and shares are approximate.", "A shell's centre is the mean energy of the middle 80% of its filled states, over all its element's atoms, and its marks are the means around their 10% and 90% points. Its count includes its share of the bonds, so a formally empty shell has one too.", "Energies are from the Fermi level, and states are counted down to −12 eV, or −17 for I 5p. A shell may have gaps between its marks, so its centre is a mean and needn't be a level. Weight in a distant band can pull a mark far out, and the centre too.", "Densities of states are of both spins, and are converged to about 5%, except beside narrow peaks and in dips. Those at the Fermi level are averaged over about 0.1 eV, so beside a steep edge they take in its tail.", "The rest of the states lies in shells that aren't named, such as most elements' outer s, or in no orbital, as between the atoms.", "These states are calculated without spin–orbit coupling, which would split I 5p."], "caution": "The crystal's structure or ground state is in some doubt; see the notes after the results.", "values": {"filled_shells": {"H 1s": {"electrons_per_atom": 0.7, "centre_eV": -5.84, "lower_mark_eV": -6.0, "upper_mark_eV": -4.3}, "I 5p": {"electrons_per_atom": 5.0, "centre_eV": -2.26, "lower_mark_eV": -5.0, "upper_mark_eV": -0.7}}, "states_at_the_fermi_level_per_eV_per_atom": 0.26, "mean_states_per_eV_per_atom_in_ranges_from_the_fermi_level": {"−1.5 to 0 eV": 1.03, "−0.3 to 0 eV": 0.35, "0 to 0.3 eV": 0.24, "0 to 1.5 eV": 0.22}, "shares_at_the_fermi_level_percent": {"I 5p": 95, "the rest": 5}, "states_at_the_fermi_level_per_eV_per_atom_of_its_element": {"H 1s": 0.001, "I 5p": 0.27}}, "structure": {"cell": {"a": 6.353, "b": 8.06, "c": 7.835, "alpha": 66.8, "beta": 74.33, "gamma": 73.72}, "sites": [["H", "1a", 0, 0, 0], ["I", "2i", 0.1353, 0.8633, 0.2206], ["I", "2i", 0.1923, 0.3739, 0.7133], ["I", "2i", 0.3349, 0.1448, 0.2643], ["I", "2i", 0.33, 0.6543, 0.7778]], "relaxed_in": "r²SCAN+rVV10", "starting_structure": "a calculated one from the Alexandria database"}, "ground_state": {"method": "r²SCAN+rVV10", "program": "our DFT code", "energy_above_hull_meV_per_atom": 78, "magnetic_order": "none"}, "notes_on_the_results": {"notes": ["Within 1.5 eV of the Fermi level the density of states, per eV and atom and averaged over about 0.1 eV, is highest (1.47) at −1.30 eV. It stays above half of that from −2.88 to −0.38 eV, which reaches beyond those 1.5 eV. Within 1.5 eV of the Fermi level it is lowest (0.010) at the upper end of that range.", "The remaining notes are on the crystal's structure and ground state.", "In our runs, under 1% of the halogen-rich crystals that began from a measured structure were metals without moments. So the real crystal may distort, split its valences or take moments, and have a gap, though HSE06 seldom opened one in such a metal's own structure."]}, "run_times": {"this_property": ["Our DFT code, r²SCAN+rVV10 single point with density of states (9 atoms, 150 k-points, 990-point k-mesh for the density of states): 72 s on 16 vCPUs (Intel Xeon)."]}}